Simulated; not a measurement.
{"formula": "SnVSe2", "space_group": "P-6m2", "property": "magnetic ordering temperature, exchange couplings and magnons", "method": {"name": "r²SCAN linear response, with a classical Monte Carlo", "program": "The DFT code and UppASD 6.0.2"}, "notes": ["The spins are turned slightly, with all the electrons free to relax, and the energy is mapped on E = −Σ J e·e over pairs of unit vectors, so a positive J favours parallel spins.", "The Curie–Weiss temperature is much rougher than an ordering temperature, and can have the wrong sign where couplings compete.", "A coupling's neighbours are the number of such pairs that an atom of its first site has, on average.", "The values leave out spin–orbit coupling.", "The remaining notes are on the crystal's structure and ground state.", "Without a U, r²SCAN can turn an insulating sulfide or selenide with moments into a metal, as r²SCAN did GaV₄S₈ in our tests, though most such metals had no gap in HSE06 either.", "r²SCAN can give a metal moments that are too large, or that the real one lacks, and can choose the wrong order."], "caution": "Some of these results are doubtful; see the notes after them.", "values": {"neel_temperature_K": 85, "mean_field_temperature_K": 177, "curie_weiss_temperature_K": -372, "model_keeps_the_order": true, "magnon_bandwidth_meV": 142, "fastest_magnon_speed_km_per_s": 72, "slowest_magnon_speed_km_per_s": 35, "mean_spins_with_what_they_induce_μB": {"V": 1.09}, "chief_couplings": [{"pair": "V–V", "distance_Å": 3.41, "neighbours": 4, "spins": "opposed", "J_meV": -16.7}, {"pair": "V–V", "distance_Å": 3.41, "neighbours": 2, "spins": "parallel", "J_meV": -10.1}, {"pair": "V–V", "distance_Å": 5.9, "neighbours": 4, "spins": "opposed", "J_meV": -4.4}, {"pair": "V–V", "distance_Å": 5.9, "neighbours": 2, "spins": "parallel", "J_meV": -2.8}, {"pair": "V–V", "distance_Å": 6.82, "neighbours": 2, "spins": "parallel", "J_meV": 3.3}, {"pair": "V–V", "distance_Å": 6.82, "neighbours": 4, "spins": "parallel", "J_meV": 0.4}, {"pair": "V–V", "distance_Å": 10.74, "neighbours": 8, "spins": "opposed", "J_meV": -0.34}, {"pair": "V–V", "distance_Å": 10.74, "neighbours": 4, "spins": "parallel", "J_meV": -0.07}]}, "structure": {"cell": {"a": 3.409, "c": 8.969}, "sites": [["Sn", "1a", 0, 0, 0], ["V", "1d", "1/3", "2/3", 0.5], ["Se", "2g", 0, 0, 0.3284]], "relaxed_in": "r²SCAN", "starting_structure": "a calculated one from the Alexandria database"}, "ground_state": {"method": "r²SCAN", "program": "dft", "energy_above_hull_meV_per_atom": 134, "magnetic_order": "antiferromagnetic"}, "repeats": [{"of": "the spins' linear response", "report": ["It gave no result. No other code that we have gives this response for a metal."]}], "notes_on_the_results": {"notes": ["In this calculation it is a metal.", "All of one atom's couplings add up to: V +68.8 meV. In such a sum each counts as positive where it favours this order. The model fades them out between 12 and 24 Å, and each sum is of the faded ones, though the chief couplings are given whole. Pairs that the crystal's symmetry relates have different couplings in this order, which no Heisenberg model on a rigid lattice would give. One cause may be that the order strains the cell, so that the pairs' lengths differ from those listed by up to 0.06 Å. The couplings are therefore averaged for all but the magnons, and then add up to: V +45.9 meV. In the model, parallel spins lie 71 meV per spin above this order, with the structure held.", "In the model this order is stable against every small turn, so no spiral, canting or other order lies lower.", "In one direction its order has next to no stiffness, since its layers or chains are hardly coupled or since couplings cancel, and a lone layer or chain of such spins never quite orders. So the Monte Carlo's figure is only an estimate: the temperature at which the order spreads across the finite sample that was simulated, or across one of its layers. Whether and where the real crystal orders would depend on its anisotropy and on quantum fluctuations, which are left out. Couplings that oppose this order cancel 49% of those that favour it. The Monte Carlo's figure is sensitive to errors in that share.", "The magnons are from linear spin-wave theory without anisotropy. The higher magnons would be broadened by the electrons' spin flips. The model holds these small moments at a fixed size, so its magnons may be far off.", "The response is on a k-mesh of 576 points, with a smearing of 0.1 eV.", "Moments this small change their size as they turn, which the model leaves out, so the temperatures may be wrong by a factor of two or more.", "A metal's distant couplings converge slowly. In our test on 142 metals of up to 16 atoms, by the force theorem, a k-mesh 1.5 times as fine, with the couplings faded out by 36 Å, changed the mean-field temperature by a median 1%. It changed those stiffnesses and magnon speeds that we would give as values by a median 3%, and one in ten by over 14%, and it reversed the order's stability against small turns in 9 of the metals.", "The remaining notes are on the crystal's structure and ground state.", "In its magnetic order, a distortion strains the crystal by up to 0.9% and shifts atoms by up to 0.03 Å, which is averaged out in the structure that is given."]}, "run_times": {"this_property": ["r²SCAN single point (8 atoms, 96 k-points, spin-polarised, light settings): 14 s on 4 vCPUs (AMD EPYC).", "r²SCAN single point with exchange couplings (8 atoms, 576 k-points, spin-polarised): 5.0 min on 16 vCPUs (Intel Xeon).", "UppASD, classical Heisenberg Monte Carlo temperature scan with the model's ground state and spin waves (2 spins and 662 couplings per cell, supercells of some thousands of spins): 6.6 min on 2 vCPUs (AMD EPYC).", "Together these used 95 vCPU-minutes."]}}